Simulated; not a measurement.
{"material": "amorphous SiO₂/largely crystalline HfO₂ with an oxide layer of 75% Sn and 25% Ga", "family": "dipole layers between amorphous silica and largely crystalline hafnia", "design": {"dopant": "Sn", "codopant": "Ga", "share": 25}, "added_cations_1e14_per_cm2": {"Ga": 1.81, "Sn": 5.44}, "method": "Learned potentials made this structure. NEP89 quenched the two films, and PET-MAD relaxed them, and then, with every mass set to 25 u, melted the middle of the stack at 5000 K, held it at 3200 K for 4.5 ps, cooled it to 1400 K in 9 ps and then to 100 K, and relaxed it. r²SCAN at 500 eV (PAW, Γ point, dipole correction) then relaxed it for up to 12 steps, towards 0.12 eV/Å. Atoms tagged 0 stayed where the potentials put them, and those tagged 2 moved as one body. The undoped stacks' and crystalline oxides' values were calculated beforehand in the DFT code, with the same PAW files. A threshold shift is the vacuum step of a blank, which is the same stack with a layer of HfO₂, less this stack's.", "check_against_measurements": "This method missed its check: for six elements, differences between mean shifts were 0.32 V off, where 0.25 was allowed and predicting no change gives 0.44. That supports a large change's direction, and not its size. The other quantities are unchecked. No measured shift was compared for Ga. No measured shift was compared for Sn.", "limits": "There is no silicon channel, gate metal or fixed charge, and the layer was put at the interface by hand. The potentials have no explicit long-range electrostatics. PET-MAD's energies favour large dipoles more than r²SCAN's do, so it probably exaggerates differences between layers. The slab's free faces can set its gap. The melt's height is fixed by an assumed volume for each oxide, which the added thickness mostly repeats.", "note": "This is one small glass. Its step scatters from glass to glass by 0.6 to 1.2 V, depending on the layer, so only the mean of many is a prediction. A state's shares are as the DFT code divides it among the atoms, and another division would give other shares.", "zero_of_the_shifts": "The blank only adds HfO₂ to HfO₂, which should shift nothing, yet its vacuum step lies 0.26 ± 0.05 V from that of the stack with no layer, for an unknown cause. So the zero of these shifts is unsure by about that much, and those from the blank were mostly more negative than the measured ones.", "threshold_shift_of_all_cells_V": {"mean": 0.114, "standard_error": 0.069, "cells": 120, "mean_from_the_stack_with_no_layer": 0.375}, "r2SCAN": {"vacuum_step_hafnia_less_silica_eV": -2.375, "slab_gap_eV": 2.795, "highest_filled_state_shares": {"O": 0.96, "Si": 0.01, "Hf": 0.0, "Sn": 0.02, "Ga": 0.01}, "lowest_empty_state_shares": {"O": 0.57, "Si": 0.03, "Hf": 0.04, "Sn": 0.31, "Ga": 0.06}, "threshold_shift_V": 0.75, "largest_force_left_eV_per_angstrom": 0.379, "dopants": {"Ga": {"effective_coordination_number": 3.8, "oxygen_bond_angstrom": 1.856, "share_of_its_oxygens_on_Si": 0.25, "share_of_its_oxygens_on_Hf": 0.5}, "Sn": {"effective_coordination_number": 4.82, "oxygen_bond_angstrom": 2.017, "share_of_its_oxygens_on_Si": 0.46, "share_of_its_oxygens_on_Hf": 0.42}}, "Si_O_Si_bridges": 39, "oxygens_on_one_Si": 18, "O_O_bonds": 0}, "structure_from_the_learned_potentials": {"cell_angstrom": [10.5, 10.5, 29.0], "elements": "O Si O O O O O O O O O O O Si Si Si O O Si Si O O O O Si Si O Si Si O Si O Si O O O O Si O Si Si O O O Si O O O O O Si O O O O O O O Si O Si O Si O O Si Si Si Si O O O O Hf O O O Hf O O O Hf O O Hf O O Hf Hf O O Hf O O O O Hf O O O O Hf Hf O Hf O Hf Hf O Hf O O O Hf O O Hf O O Hf O O O Hf Hf O Hf O O O O Hf Hf O O Hf O O O O O Hf O O O Sn Sn O O O Sn Sn Ga O O O O O Sn O O O Ga Sn O O O", "tags": "10011000111011110011001000001110011011000111110101101001111000011100110012112122211122112221111112212122222121121222112122112111221221122111222111111111111111111111111", "positions_angstrom": [[9.529, 3.931, 13.304], [8.002, 7.991, 5.941], [7.133, 3.147, 7.312], [7.604, 6.876, 9.471], [0.212, 6.178, 12.38], [8.863, 3.274, 5.404], [6.727, 7.056, 5.554], [1.797, 2.548, 8.391], [6.77, 4.019, 16.776], [3.385, 1.707, 11.967], [1.828, 3.977, 12.331], [3.029, 1.208, 6.477], [2.211, 8.69, 9.366], [4.474, 0.474, 11.904], [0.784, 9.358, 9.932], [1.718, 5.684, 12.221], [7.755, 9.486, 5.279], [6.931, 1.698, 5.055], [3.286, 3.316, 11.866], [1.528, 9.818, 15.77], [6.109, 5.636, 7.687], [7.339, 0.576, 7.415], [0.15, 2.756, 10.329], [2.779, 5.827, 8.293], [5.842, 5.8, 6.1], [6.678, 1.872, 8.182], [9.803, 2.257, 7.86], [6.895, 0.259, 5.857], [3.837, 9.012, 9.399], [4.212, 2.021, 16.221], [7.574, 3.613, 15.417], [10.271, 7.116, 8.072], [10.006, 3.238, 6.541], [1.5, 9.49, 14.182], [6.942, 3.72, 11.458], [5.298, 10.439, 5.859], [5.052, 5.554, 9.96], [7.153, 2.099, 11.262], [10.113, 4.796, 6.987], [2.876, 5.554, 6.693], [8.895, 7.682, 8.73], [7.205, 1.947, 9.658], [9.629, 9.459, 12.958], [4.161, 9.969, 10.666], [8.588, 8.829, 14.005], [1.18, 9.547, 11.49], [8.03, 8.326, 7.526], [3.413, 3.759, 10.298], [1.516, 6.285, 6.108], [4.461, 10.105, 13.275], [0.626, 10.04, 12.926], [4.183, 9.732, 8.025], [5.906, 1.199, 11.755], [0.881, 2.665, 5.892], [4.234, 6.1, 5.969], [9.777, 8.653, 9.768], [2.508, 6.318, 13.474], [2.477, 6.093, 10.836], [3.43, 5.314, 9.765], [3.01, 3.944, 6.499], [10.464, 6.344, 6.648], [6.355, 4.455, 5.285], [4.367, 0.51, 7.062], [5.59, 9.162, 15.856], [0.59, 0.321, 9.226], [6.007, 6.551, 9.078], [2.219, 2.569, 6.811], [7.271, 3.165, 5.699], [0.426, 1.918, 9.004], [5.017, 7.858, 9.263], [9.401, 7.14, 5.642], [5.075, 1.674, 7.965], [7.279, 9.897, 19.908], [9.14, 9.959, 23.517], [2.432, 9.375, 18.842], [0.281, 9.883, 19.976], [5.639, 8.496, 22.124], [9.114, 5.732, 19.778], [2.14, 0.719, 21.937], [2.14, 3.244, 22.125], [7.39, 0.753, 23.893], [9.098, 0.753, 16.408], [7.89, 5.056, 14.661], [9.109, 7.21, 18.378], [7.389, 7.377, 22.413], [3.888, 6.004, 23.885], [1.845, 4.489, 18.06], [3.688, 3.236, 17.701], [2.14, 9.961, 23.518], [3.891, 8.811, 23.945], [9.138, 0.713, 21.934], [7.436, 8.388, 18.591], [5.442, 2.503, 18.625], [7.175, 8.615, 13.229], [0.388, 1.875, 20.302], [7.397, 7.202, 20.256], [7.48, 3.097, 18.348], [3.89, 0.753, 23.888], [2.14, 8.494, 22.126], [9.084, 9.705, 18.065], [5.64, 5.97, 21.932], [2.199, 5.776, 19.801], [3.889, 2.128, 22.418], [9.139, 3.239, 22.129], [5.64, 4.713, 23.514], [7.386, 3.563, 23.943], [3.888, 7.38, 22.415], [0.395, 3.228, 18.727], [7.388, 8.811, 23.94], [3.736, 8.414, 17.506], [3.852, 1.394, 20.367], [0.391, 3.56, 23.943], [9.237, 4.327, 18.316], [5.64, 9.962, 23.517], [9.141, 8.49, 22.125], [0.387, 6.001, 23.893], [9.096, 0.479, 19.812], [3.831, 7.062, 20.343], [9.143, 5.963, 21.932], [2.07, 0.576, 19.816], [2.134, 5.968, 21.935], [3.89, 3.563, 23.943], [0.435, 4.604, 20.177], [0.424, 8.425, 18.541], [0.389, 7.374, 22.419], [2.121, 6.993, 18.166], [5.536, 5.999, 19.78], [0.52, 5.369, 15.694], [0.39, 8.81, 23.945], [7.389, 6.004, 23.885], [7.458, 1.921, 20.24], [2.139, 4.712, 23.516], [7.388, 2.126, 22.419], [0.455, 7.107, 20.21], [4.051, 4.75, 19.236], [0.39, 2.125, 22.417], [5.639, 3.245, 22.123], [7.123, 1.086, 17.244], [4.328, 4.084, 12.907], [5.063, 10.029, 18.325], [5.642, 0.719, 21.936], [9.14, 4.711, 23.517], [0.387, 0.751, 23.889], [9.325, 1.831, 18.308], [6.524, 2.95, 14.367], [9.841, 5.71, 14.166], [6.403, 4.507, 13.127], [8.809, 2.64, 15.788], [3.46, 7.027, 16.007], [0.577, 0.586, 16.157], [3.947, 5.625, 14.546], [5.332, 0.521, 16.532], [5.674, 9.043, 14.024], [8.496, 1.58, 11.933], [3.094, 9.9, 16.285], [5.659, 7.379, 18.235], [0.702, 1.145, 13.063], [8.352, 9.939, 15.186], [10.2, 2.551, 12.201], [2.145, 2.003, 18.358], [5.634, 6.239, 13.786], [0.889, 8.576, 16.611], [1.977, 5.835, 16.6], [5.703, 0.82, 19.8], [3.369, 4.495, 16.068], [7.168, 4.729, 19.644], [9.145, 7.479, 14.659]]}, "structure_after_r2SCAN": {"cell_angstrom": [10.5, 10.5, 29.0], "elements": "O Si O O O O O O O O O O O Si Si Si O O Si Si O O O O Si Si O Si Si O Si O Si O O O O Si O Si Si O O O Si O O O O O Si O O O O O O O Si O Si O Si O O Si Si Si Si O O O O Hf O O O Hf O O O Hf O O Hf O O Hf Hf O O Hf O O O O Hf O O O O Hf Hf O Hf O Hf Hf O Hf O O O Hf O O Hf O O Hf O O O Hf Hf O Hf O O O O Hf Hf O O Hf O O O O O Hf O O O Sn Sn O O O Sn Sn Ga O O O O O Sn O O O Ga Sn O O O", "tags": "10011000111011110011001000001110011011000111110101101001111000011100110012112122211122112221111112212122222121121222112122112111221221122111222111111111111111111111111", "positions_angstrom": [[10.037, 3.603, 13.84], [8.002, 7.991, 5.941], [7.133, 3.147, 7.312], [7.602, 6.864, 9.47], [-0.227, 5.74, 12.011], [8.863, 3.274, 5.404], [6.727, 7.056, 5.554], [1.797, 2.548, 8.391], [6.242, 3.923, 16.478], [3.263, 1.615, 11.884], [1.58, 3.755, 12.039], [3.029, 1.208, 6.477], [2.213, 8.638, 9.314], [4.408, 0.426, 11.898], [0.792, 9.316, 9.864], [1.35, 5.439, 12.014], [7.755, 9.486, 5.279], [6.931, 1.698, 5.055], [3.092, 3.198, 11.686], [0.956, 9.602, 15.651], [6.109, 5.636, 7.687], [7.339, 0.576, 7.415], [-0.028, 2.628, 10.326], [2.779, 5.827, 8.293], [5.842, 5.8, 6.1], [6.678, 1.872, 8.182], [9.803, 2.257, 7.86], [6.895, 0.259, 5.857], [3.832, 8.98, 9.375], [3.526, 1.685, 15.962], [7.057, 3.448, 15.135], [10.271, 7.116, 8.072], [10.006, 3.238, 6.541], [1.007, 9.213, 14.086], [6.708, 3.821, 11.344], [5.298, 10.439, 5.859], [5.0, 5.6, 10.007], [7.01, 2.192, 11.25], [10.113, 4.796, 6.987], [2.876, 5.554, 6.693], [8.895, 7.682, 8.73], [7.21, 1.956, 9.666], [9.3, 9.402, 12.573], [4.125, 9.869, 10.701], [8.225, 8.649, 13.496], [1.122, 9.356, 11.449], [8.03, 8.326, 7.526], [3.405, 3.708, 10.178], [1.516, 6.285, 6.108], [4.432, 10.09, 13.304], [0.338, 9.876, 12.762], [4.183, 9.732, 8.025], [5.781, 1.232, 11.675], [0.881, 2.665, 5.892], [4.234, 6.1, 5.969], [9.759, 8.678, 9.725], [1.842, 6.002, 13.458], [2.349, 5.97, 10.83], [3.39, 5.296, 9.748], [3.01, 3.944, 6.499], [10.464, 6.344, 6.648], [6.355, 4.455, 5.285], [4.367, 0.51, 7.062], [5.157, 8.752, 15.63], [0.656, 0.3, 9.208], [6.003, 6.544, 9.076], [2.219, 2.569, 6.811], [7.271, 3.165, 5.699], [0.415, 1.892, 8.992], [5.028, 7.854, 9.222], [9.401, 7.14, 5.642], [5.075, 1.674, 7.965], [6.542, 9.494, 19.694], [8.387, 9.494, 23.288], [1.814, 8.98, 18.798], [-0.485, 9.463, 19.655], [4.887, 8.03, 21.895], [8.36, 5.323, 19.536], [1.387, 0.253, 21.708], [1.388, 2.778, 21.896], [6.638, 0.287, 23.664], [8.379, 0.387, 16.136], [7.591, 4.787, 14.251], [8.338, 6.851, 18.173], [6.636, 6.912, 22.185], [3.136, 5.538, 23.656], [1.124, 4.07, 17.8], [2.957, 2.833, 17.45], [1.388, 9.495, 23.29], [3.138, 8.346, 23.716], [8.385, 0.248, 21.705], [6.634, 8.025, 18.358], [4.738, 2.165, 18.343], [6.81, 8.333, 12.737], [-0.384, 1.441, 20.071], [6.627, 6.786, 20.024], [6.762, 2.723, 17.954], [3.138, 0.288, 23.66], [1.388, 8.028, 21.897], [8.262, 9.342, 17.745], [4.888, 5.504, 21.703], [1.471, 5.325, 19.59], [3.137, 1.663, 22.189], [8.387, 2.773, 21.9], [4.887, 4.247, 23.285], [6.634, 3.098, 23.715], [3.136, 6.914, 22.186], [-0.339, 2.816, 18.491], [6.636, 8.346, 23.711], [3.03, 8.056, 17.469], [3.137, 1.003, 20.124], [-0.362, 3.095, 23.715], [8.531, 3.939, 18.089], [4.888, 9.496, 23.288], [8.389, 8.025, 21.897], [-0.366, 5.536, 23.665], [8.345, 0.081, 19.55], [3.093, 6.615, 20.135], [8.391, 5.497, 21.704], [1.325, 0.184, 19.608], [1.382, 5.502, 21.706], [3.138, 3.097, 23.714], [-0.288, 4.16, 19.954], [-0.349, 7.967, 18.316], [-0.363, 6.908, 22.19], [1.421, 6.615, 18.041], [4.807, 5.552, 19.566], [-0.279, 5.619, 15.823], [-0.362, 8.344, 23.716], [6.637, 5.539, 23.656], [6.71, 1.512, 19.986], [1.387, 4.246, 23.288], [6.636, 1.66, 22.19], [-0.307, 6.666, 19.992], [3.306, 4.32, 19.027], [-0.362, 1.66, 22.189], [4.887, 2.78, 21.894], [6.366, 0.792, 16.826], [3.941, 4.132, 12.77], [4.478, 9.646, 18.049], [4.89, 0.254, 21.708], [8.387, 4.245, 23.288], [-0.365, 0.285, 23.66], [8.574, 1.436, 18.066], [5.936, 2.952, 14.084], [9.574, 5.524, 13.975], [5.939, 4.588, 12.93], [8.122, 2.354, 15.642], [2.811, 6.77, 15.91], [-0.102, 0.302, 15.964], [3.421, 5.492, 14.466], [4.576, 0.093, 16.132], [5.463, 8.669, 13.831], [8.302, 1.83, 12.112], [2.541, 9.648, 16.192], [4.862, 6.987, 18.06], [0.523, 0.949, 12.94], [7.822, 9.688, 14.706], [10.151, 2.531, 12.244], [1.434, 1.592, 18.146], [5.118, 6.261, 13.786], [0.402, 8.37, 16.538], [1.358, 5.504, 16.452], [4.975, 0.476, 19.532], [2.77, 4.237, 15.876], [6.435, 4.316, 19.361], [8.812, 7.308, 14.119]]}, "run_times": ["melt and quench of 2 cells with the learned potential PET-MAD, 64 runs (167 atoms): 2,105 to 6,058 s each on 4 vCPUs (AMD EPYC, Intel Xeon).", "r²SCAN relaxation, 128 runs (167 atoms): 113 to 1,350 s each on 16 vCPUs (AMD EPYC, Intel Xeon).", "HSE06 single point, 4 runs (167 atoms): 551 to 1,048 s each on 16 vCPUs (Intel Xeon)."]}